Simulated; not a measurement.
{"series": "added X (7.6 per nm², or 3/4 for each (1×1) cell of the unreconstructed face), on bare Mo(100)", "what_changes": "the halogen X", "about": "These values are gathered from the members' own records, and the series may have further members that aren't given here. A pair of members is compared in the methods that have both. The methods disagree on it if two put it in opposite orders, each by more than any stated margin, and it's otherwise too close to tell if one is within that margin. Signs are counted likewise. A percentage is null where the mean size is within the margin. Agreement between methods doesn't show that they're right.", "quantities": [{"quantity": "the mean energy of 1/2 X₂(g) → X(surface), in eV", "methods_and_checks": ["r²SCAN+rVV10, on the lowest structures that a search on learned potentials and DFT's relaxations found. A mean or a change counts from the starting surface. RPBE and rev-vdW-DF2 are single points on the r²SCAN+rVV10 structures and lattice, and of those only rev-vdW-DF2 has dispersion. The cell keeps the untreated lattice, so a modified layer can be strained. Energies have no zero-point, thermal or spin–orbit terms, and none is a barrier. Against measurements, r²SCAN+rVV10 overbound atoms on metals by a mean 12% of their bonds (28% for halogens), where RPBE erred by 5%, and its shifts of levels were off by 38%. Both missed our marks."], "members": [{"member": "F", "note": "The added atoms lie on the surface, and break none of its back bonds. New bonds among the surface's own atoms: 2 Mo–Mo. These changes count from a shifted, turned or mirrored copy of the starting surface, which is nearer to this structure. Its own record lists a doubt.", "r²SCAN+rVV10": -4.6, "RPBE": -4.02, "rev-vdW-DF2": -4.33}, {"member": "Cl", "note": "The added atoms lie on the surface, and break none of its back bonds. Its own record lists a doubt.", "r²SCAN+rVV10": -3.28, "RPBE": -2.57, "rev-vdW-DF2": -3.02}, {"member": "Br", "note": "The added atoms lie on the surface, and break none of its back bonds. These changes count from a shifted, turned or mirrored copy of the starting surface, which is nearer to this structure. Its own record lists a doubt.", "r²SCAN+rVV10": -3.04, "RPBE": -2.23, "rev-vdW-DF2": -2.77}], "agreement": {"margin": 0.03, "all methods": {"on_each_member's_sign": {"agree": 3, "disagree": 0}, "on_each_pair's_order": {"agree": 3, "disagree": 0}}, "RPBE against r²SCAN+rVV10": {"on_each_member's_sign": {"agree": 3, "disagree": 0}, "on_each_pair's_order": {"agree": 3, "disagree": 0}, "mean_difference": 0.7, "mean_absolute_difference_as_percent_of_the_mean_size": 19.2, "mean_absolute_difference_in_changes_between_members_as_percent_of_their_mean_size": 14.7}, "rev-vdW-DF2 against r²SCAN+rVV10": {"on_each_member's_sign": {"agree": 3, "disagree": 0}, "on_each_pair's_order": {"agree": 3, "disagree": 0}, "mean_difference": 0.267, "mean_absolute_difference_as_percent_of_the_mean_size": 7.3, "mean_absolute_difference_in_changes_between_members_as_percent_of_their_mean_size": 0.6}}}, {"quantity": "the change of the work function, in eV", "methods_and_checks": ["r²SCAN+rVV10, on the lowest structures that a search on learned potentials and DFT's relaxations found. A mean or a change counts from the starting surface. RPBE and rev-vdW-DF2 are single points on the r²SCAN+rVV10 structures and lattice, and of those only rev-vdW-DF2 has dispersion. The cell keeps the untreated lattice, so a modified layer can be strained. Energies have no zero-point, thermal or spin–orbit terms, and none is a barrier. Against measurements, r²SCAN+rVV10 overbound atoms on metals by a mean 12% of their bonds (28% for halogens), where RPBE erred by 5%, and its shifts of levels were off by 38%. Both missed our marks."], "members": [{"member": "F", "note": "Its own record lists a doubt.", "r²SCAN+rVV10": 1.2, "RPBE": 1.17, "rev-vdW-DF2": 1.12}, {"member": "Cl", "note": "Its own record lists a doubt.", "r²SCAN+rVV10": 1.12, "RPBE": 1.13, "rev-vdW-DF2": 0.99}, {"member": "Br", "note": "Its own record lists a doubt.", "r²SCAN+rVV10": 0.46, "RPBE": 0.45, "rev-vdW-DF2": 0.32}], "agreement": {"margin": 0.03, "all methods": {"on_each_member's_sign": {"agree": 3, "disagree": 0}, "on_each_pair's_order": {"agree": 3, "disagree": 0}}, "RPBE against r²SCAN+rVV10": {"on_each_member's_sign": {"agree": 3, "disagree": 0}, "on_each_pair's_order": {"agree": 3, "disagree": 0}, "mean_difference": -0.01, "mean_absolute_difference_as_percent_of_the_mean_size": 1.8, "mean_absolute_difference_in_changes_between_members_as_percent_of_their_mean_size": 5.4}, "rev-vdW-DF2 against r²SCAN+rVV10": {"on_each_member's_sign": {"agree": 3, "disagree": 0}, "on_each_pair's_order": {"agree": 3, "disagree": 0}, "mean_difference": -0.117, "mean_absolute_difference_as_percent_of_the_mean_size": 12.6, "mean_absolute_difference_in_changes_between_members_as_percent_of_their_mean_size": 8.1}}}, {"quantity": "the energy to take off Mo(g), in eV", "methods_and_checks": ["r²SCAN+rVV10. Each value is one local removal from the lowest structure that a search found, with ligands from within 5 Å. What stays behind was only relaxed, so a value is an upper bound, and can jump by several eV between members with the atom that was within reach and how well its hole heals. All the methods share those structures, so their agreement doesn't make such a jump a trend in etching. None has been checked against a measurement. RPBE and rev-vdW-DF2 are single points on the r²SCAN+rVV10 structures and lattice, and of those only rev-vdW-DF2 has dispersion. The cell keeps the untreated lattice, so a modified layer can be strained. Energies have no zero-point, thermal or spin–orbit terms, and none is a barrier."], "members": [{"member": "F", "note": "Bonds cut: 6 Mo–Mo and 2 Mo–F. Its own record lists a doubt.", "r²SCAN+rVV10": 6.75, "RPBE": 5.77, "rev-vdW-DF2": 7.32}, {"member": "Cl", "note": "Bonds cut: 4 Mo–Mo and 1 Mo–Cl. Its own record lists a doubt.", "r²SCAN+rVV10": 6.35, "RPBE": 5.94, "rev-vdW-DF2": 7.09}, {"member": "Br", "note": "Bonds cut: 6 Mo–Mo and 3 Mo–Br. Its own record lists a doubt.", "r²SCAN+rVV10": 6.45, "RPBE": 6.04, "rev-vdW-DF2": 7.24}], "agreement": {"margin": 0.03, "all methods": {"on_each_member's_sign": {"agree": 3, "disagree": 0}, "on_each_pair's_order": {"agree": 1, "disagree": 2}}, "RPBE against r²SCAN+rVV10": {"on_each_member's_sign": {"agree": 3, "disagree": 0}, "on_each_pair's_order": {"agree": 1, "disagree": 2}, "mean_difference": -0.6, "mean_absolute_difference_as_percent_of_the_mean_size": 9.2, "mean_absolute_difference_in_changes_between_members_as_percent_of_their_mean_size": 142.5}, "rev-vdW-DF2 against r²SCAN+rVV10": {"on_each_member's_sign": {"agree": 3, "disagree": 0}, "on_each_pair's_order": {"agree": 3, "disagree": 0}, "mean_difference": 0.7, "mean_absolute_difference_as_percent_of_the_mean_size": 10.7, "mean_absolute_difference_in_changes_between_members_as_percent_of_their_mean_size": 55.0}}}, {"quantity": "the energy to take off MoX₄(g), in eV", "methods_and_checks": ["r²SCAN+rVV10. Each value is one local removal from the lowest structure that a search found, with ligands from within 5 Å. What stays behind was only relaxed, so a value is an upper bound, and can jump by several eV between members with the atom that was within reach and how well its hole heals. All the methods share those structures, so their agreement doesn't make such a jump a trend in etching. None has been checked against a measurement. RPBE and rev-vdW-DF2 are single points on the r²SCAN+rVV10 structures and lattice, and of those only rev-vdW-DF2 has dispersion. The cell keeps the untreated lattice, so a modified layer can be strained. Energies have no zero-point, thermal or spin–orbit terms, and none is a barrier."], "members": [{"member": "F", "note": "Bonds cut: 7 Mo–F and 6 Mo–Mo. It had 1 of its 4 ligands, and took 3 from other atoms. Its own record lists a doubt.", "r²SCAN+rVV10": 7.53, "RPBE": 5.46, "rev-vdW-DF2": 7.15}, {"member": "Cl", "note": "Bonds cut: 5 Mo–Mo and 6 Mo–Cl. It had 2 of its 4 ligands, and took 2 from other atoms. Its own record lists a doubt.", "r²SCAN+rVV10": 8.58, "RPBE": 5.75, "rev-vdW-DF2": 8.31}, {"member": "Br", "note": "Bonds cut: 11 Mo–Br and 6 Mo–Mo. It had 3 of its 4 ligands, and took 1 from other atoms. Its own record lists a doubt.", "r²SCAN+rVV10": 8.61, "RPBE": 5.53, "rev-vdW-DF2": 8.26}], "agreement": {"margin": 0.03, "all methods": {"on_each_member's_sign": {"agree": 3, "disagree": 0}, "on_each_pair's_order": {"agree": 2, "disagree": 0, "too_close_to_tell": 1}}, "RPBE against r²SCAN+rVV10": {"on_each_member's_sign": {"agree": 3, "disagree": 0}, "on_each_pair's_order": {"agree": 2, "disagree": 0, "too_close_to_tell": 1}, "mean_difference": -2.66, "mean_absolute_difference_as_percent_of_the_mean_size": 32.3, "mean_absolute_difference_in_changes_between_members_as_percent_of_their_mean_size": 93.5}, "rev-vdW-DF2 against r²SCAN+rVV10": {"on_each_member's_sign": {"agree": 3, "disagree": 0}, "on_each_pair's_order": {"agree": 2, "disagree": 0, "too_close_to_tell": 1}, "mean_difference": -0.333, "mean_absolute_difference_as_percent_of_the_mean_size": 4.0, "mean_absolute_difference_in_changes_between_members_as_percent_of_their_mean_size": 10.2}}}]}